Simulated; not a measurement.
{"formula": "BaCa3(CO3)4", "space_group": "R32", "property": "Pockels effect", "method": {"name": "r²SCAN perturbation theory for χ⁽²⁾, the Raman tensors, the Born charges and the vibrations at Γ, in a clamped cell at 0 K and at low optical frequency", "program": "The DFT code, with our own scripts for combining those by Veithen, Gonze and Ghosez's formula", "known_error": "In our tests of χ⁽²⁾, from which the electrons' part follows, on 17 crystals with gaps over 1.5 eV in r²SCAN, a main entry was typically 15% from the one measured with infrared light and at worst 3 times it, in NaNO₂, and small entries were far rougher."}, "notes": ["The electrons' response keeps r²SCAN's own gap, which is about 5.5 eV on its k-mesh, though a mesh can miss the band edges. The electrons' part of r doesn't rest on the vibrations, and is given for its own best directions.", "The remaining notes are on the crystal's structure and ground state.", "The gap in r²SCAN is typically 20 to 30% too narrow, by our tests."], "values": {"largest_r_pm_per_V": null, "largest_n3r_pm_per_V": null, "largest_n3r_over_the_permittivity_along_the_field_pm_per_V": null, "largest_electrons_part_pm_per_V": 0.79, "refractive_indices_for_light_polarised": {"across c": 1.669, "along c": 1.507}}, "structure": {"cell": {"a": 10.248, "c": 8.893}, "sites": [["Ba", "3a", 0, 0, 0], ["Ca", "9d", 0.5388, 0, 0], ["C", "3b", 0, 0, 0.5], ["C", "9e", 0.4599, 0, 0.5], ["O", "9e", 0.5864, 0, 0.5], ["O", "9e", 0.8742, 0, 0.5], ["O", "18f", 0.003, 0.2089, 0.8165]], "relaxed_in": "r²SCAN", "starting_structure": "a calculated one from the Alexandria database"}, "ground_state": {"method": "r²SCAN", "program": "dft", "energy_above_hull_meV_per_atom": 21, "magnetic_order": "none"}, "notes_on_the_results": {"notes": ["No r is given. A vibration at Γ is imaginary, at 44i cm⁻¹, so in r²SCAN the crystal would distort, unless zero-point motion or heat holds it. The ions' response is given only at a minimum. That vibration's kinetic energy is 54% O, 32% Ba and 11% Ca. Moving the atoms along the vibration at 44i cm⁻¹ would lower the space group to R3."]}, "run_times": {"this_property": ["r²SCAN DFPT Raman tensors and χ⁽²⁾ with their ground state (20 atoms, 3×3×3 k-mesh, further k-points of its own for the field's response): 62 s on 16 vCPUs (Intel Xeon).", "r²SCAN DFPT Γ-point phonons, permittivity and Born charges with their ground state (20 atoms, 54 k-points, further k-points of its own for the field's response): 68 s on 16 vCPUs (Intel Xeon).", "Together these used 35 vCPU-minutes."]}}